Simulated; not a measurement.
{"material": "amorphous Al₆₀Si₄₀ oxide", "nominal_atomic_percent": {"Al": 22.22, "O": 62.96, "Si": 14.81}, "how_its_cells_were_made": "The learned potential PET-MAD-S 1.6 cooled 6 melts of about 99 atoms (starting temperature 3500 to 4400 K) at 78 to 97 K/ps, with its pressure corrected to DFT's, to 45% of their starting temperature, and then to 300 K in a few ps. VASP, in r²SCAN+rVV10 without spin, then relaxed each glass's atoms and volume at 0 K. Springs kept the hot anions from pairing. So fast a quench leaves more disorder than a real glass has, and the composition may really crystallise or unmix.", "cells": 6, "density": {"method": "The volume that VASP's r²SCAN+rVV10 gave after the learned potential's quench.", "known_error": "It was 4% from the measured density (root mean square) in 45 oxide glasses and dense films.", "g_per_cm3": 2.76}, "thermal_conductivity": {"method": "Calculated by the harmonic theory of Allen and Feldman, in r²SCAN+rVV10 without spin, by our plane-wave PAW DFT code. That relaxed each cell's atoms again at its volume, to 0.003 eV/Å, and found its force constants by perturbation theory, at 500 eV and Γ. They were interpolated to 4×4×4 wavevectors, with the long-ranged forces of the Born charges. A mode's diffusivity sums its couplings to the others by the heat flux, and we gave that sum's delta function a Gaussian's standard deviation of 1.5 to 1.6 meV, which is four spacings of the lower half of the modes. The modes have Bose–Einstein statistics, and the structure is frozen at every temperature. Anharmonicity, the long free paths of sound waves, any electrons' heat and a film's interfaces are left out.", "known_error": "It usually reads low, and it failed its check on films. For about 55 bulk oxide glasses at room temperature, it gave a median 0.8 of the measured value, and 0.65 to 1.1 for eight in ten. About a quarter of those were measured as diffusivities, which we multiplied by our own heat capacities. For 19 oxide and nitride films the median was 0.8 too, but that range was 0.5 to 1.6, and it predicted the changes between one laboratory's films no better than assuming none. In–Zn and In–Ga–Zn oxides read 0.45 to 0.75, and no oxide of Hf or Zr could be checked. Other temperatures are nearly unchecked, and the cold values can be much lower still, as Si₃N₄'s was at 100 K.", "numerical_tests": "In tests on three to fourteen oxide cells each, other k-points, a higher cutoff or HSE06 moved the value at 300 K by under 2%. Twice the atoms moved Al₂O₃'s by 2%, and SiO₂'s by −1 ± 8%. VASP's force constants, with our own sum, agreed within 3% in two cells.", "at_300_k_w_per_m_k": 1.1, "its_standard_error_over_the_cells": 0.04, "by_cell_at_300_k_w_per_m_k": {"1": 1.04, "2": 1.06, "3": 1.18, "4": 0.988, "5": 1.12, "6": 1.23}, "thermal_diffusivity_at_300_k_mm2_per_s": 0.522, "by_temperature_w_per_m_k": {"100 K": 0.47, "150 K": 0.704, "200 K": 0.879, "250 K": 1.01, "300 K": 1.1, "400 K": 1.23, "500 K": 1.31, "600 K": 1.35}}, "minimum_thermal_conductivity": {"method": "Cahill and Pohl's formula, for comparison, with the speeds of sound from Voigt's averages of VASP's r²SCAN+rVV10 elastic constants. For those a learned potential proposed how the ions follow a strain.", "known_error": "For about 75 oxides and nitrides, the value at 300 K was a median 1.0 times the measured one, and 0.7 to 1.6 for eight in ten. Such cells' Young's moduli average about a fifth under the measured ones, so the speeds are probably a tenth low.", "longitudinal_and_transverse_speeds_km_per_s": [6.84, 3.99], "at_300_k_w_per_m_k": 1.3, "at_high_temperature_w_per_m_k": 1.6}, "thermodynamics": {"method": "Our harmonic sums over the same r²SCAN+rVV10 modes of our DFT code, at constant volume.", "known_error": "They weren't checked against measurements. They leave out anharmonicity, expansion, the glass transition and the configurational entropy.", "heat_capacity_j_per_g_k": {"100 K": 0.241, "150 K": 0.406, "200 K": 0.549, "250 K": 0.668, "300 K": 0.765, "400 K": 0.906, "500 K": 0.996, "600 K": 1.06}, "vibrational_entropy_at_300_k_j_per_k_and_mole_of_atoms": 13.5, "zero_point_energy_mev_per_atom": 97.0}, "vibrations": {"method": "Our sums over the same harmonic r²SCAN+rVV10 modes and Allen–Feldman diffusivities of our DFT code, with the cells pooled. A participation ratio is 1 where all atoms share a mode's energy equally.", "known_error": "They weren't checked against measurements. In four cells of various glasses, VASP's wavenumbers agreed within about 5 cm⁻¹ (root mean square). So small a cell describes the lowest band poorly, and overstates a localised mode's participation ratio.", "columns": ["per cent of the modes", "their mean diffusivity in mm²/s", "per cent of the conductivity at 300 K", "their mean participation ratio at Γ", "per cent of the infrared intensity at Γ, by the Born charges of every cell"], "by_wavenumber_per_cm": {"0 to 100": [3.6, 1.076, 11.7, 0.39, 0.3], "100 to 200": [11.4, 0.712, 24.0, 0.49, 1.5], "200 to 300": [13.6, 0.595, 22.2, 0.48, 3.1], "300 to 400": [13.8, 0.502, 17.1, 0.49, 7.1], "400 to 500": [11.7, 0.406, 10.2, 0.46, 9.6], "500 to 600": [9.2, 0.356, 5.9, 0.41, 9.0], "600 to 700": [8.6, 0.343, 4.3, 0.36, 12.7], "700 to 800": [8.1, 0.263, 2.5, 0.3, 11.2], "800 to 900": [5.5, 0.194, 1.0, 0.18, 12.1], "900 to 1000": [4.7, 0.127, 0.4, 0.11, 9.5], "1000 to 1100": [5.5, 0.163, 0.4, 0.12, 12.3], "1100 to 1200": [3.8, 0.238, 0.4, 0.09, 10.3], "1200 to 1300": [0.7, 0.153, 0.0, 0.04, 1.3]}}, "dielectric_response": {"method": "Perturbation theory in r²SCAN+rVV10 by our DFT code, on a shifted 2×2×2 mesh, with the ions' part from the harmonic modes at Γ. One soft mode can dominate that part in a cell, so these are medians over every cell.", "known_error": "These weren't themselves checked against measurements. In 356 oxide cells both constants were a median 2% above those of a method in VASP, whose static constant erred by about 25% against measured oxides. That one was 1.6 to 1.8 times too high for five of nine films with much La or Zr, and only 0.4 to 0.6 of the four highest measured constants, those of Nb₂O₅, SrTa₂O₆, LaLuO₃ and a bismuth borate.", "electronic_dielectric_constant": 2.53, "static_dielectric_constant": 6.45, "mean_born_charges_e": {"Al": 2.73, "O": -1.71, "Si": 3.16}}, "run_times": ["r²SCAN+rVV10 relaxation, perturbation theory with a field and Allen–Feldman sums in our DFT code, 6 runs (97 to 100 atoms): 316 to 380 s each on 16 vCPUs (AMD EPYC)."]}